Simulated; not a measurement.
{"material": "amorphous SiO₂/largely crystalline HfO₂ with an oxide layer of 75% Zr and 25% P", "family": "dipole layers between amorphous silica and largely crystalline hafnia", "design": {"dopant": "P", "codopant": "Zr", "share": 75}, "added_cations_1e14_per_cm2": {"P": 1.81, "Zr": 5.44}, "method": "Learned potentials made this structure. NEP89 quenched the two films, and PET-MAD relaxed them, and then, with every mass set to 25 u, melted the middle of the stack at 5000 K, held it at 3200 K for 4.5 ps, cooled it to 1400 K in 9 ps and then to 100 K, and relaxed it. r²SCAN at 500 eV (PAW, Γ point, dipole correction) then relaxed it for up to 12 steps, towards 0.12 eV/Å. Atoms tagged 0 stayed where the potentials put them, and those tagged 2 moved as one body. The undoped stacks' and crystalline oxides' values were calculated beforehand in the DFT code, with the same PAW files. A threshold shift is the vacuum step of a blank, which is the same stack with a layer of HfO₂, less this stack's. In trials with P alone, no chain of bonds joined the silica to the hafnia in 3 of 16 cells. The shift of such a cell is that of two separate faces with the oxide between them, and not of a bonded gate stack.", "check_against_measurements": "This method missed its check: for six elements, differences between mean shifts were 0.32 V off, where 0.25 was allowed and predicting no change gives 0.44. That supports a large change's direction, and not its size. The other quantities are unchecked. No measured shift was compared for P. No measured shift was compared for Zr.", "limits": "There is no silicon channel, gate metal or fixed charge, and the layer was put at the interface by hand. The potentials have no explicit long-range electrostatics. PET-MAD's energies favour large dipoles more than r²SCAN's do, so it probably exaggerates differences between layers. The slab's free faces can set its gap. The melt's height is fixed by an assumed volume for each oxide, which the added thickness mostly repeats.", "note": "This is one small glass. Its step scatters from glass to glass by 0.6 to 1.2 V, depending on the layer, so only the mean of many is a prediction. A state's shares are as the DFT code divides it among the atoms, and another division would give other shares.", "zero_of_the_shifts": "The blank only adds HfO₂ to HfO₂, which should shift nothing, yet its vacuum step lies 0.26 ± 0.05 V from that of the stack with no layer, for an unknown cause. So the zero of these shifts is unsure by about that much, and those from the blank were mostly more negative than the measured ones. This layer's mean shift is negative from the blank and positive from the stack with no layer, so the calculation doesn't show which way it moves a threshold.", "threshold_shift_of_all_cells_V": {"mean": -0.114, "standard_error": 0.075, "cells": 125, "mean_from_the_stack_with_no_layer": 0.138}, "r2SCAN": {"vacuum_step_hafnia_less_silica_eV": -2.119, "slab_gap_eV": 4.273, "highest_filled_state_shares": {"O": 0.94, "Si": 0.04, "Hf": 0.0, "Zr": 0.02, "P": 0.0}, "lowest_empty_state_shares": {"O": 0.39, "Si": 0.0, "Hf": 0.6, "Zr": 0.01, "P": 0.0}, "threshold_shift_V": -0.267, "largest_force_left_eV_per_angstrom": 0.148, "dopants": {"P": {"effective_coordination_number": 3.96, "oxygen_bond_angstrom": 1.538, "share_of_its_oxygens_on_Si": 0.12, "share_of_its_oxygens_on_Hf": 0.5}, "Zr": {"effective_coordination_number": 5.15, "oxygen_bond_angstrom": 2.06, "share_of_its_oxygens_on_Si": 0.39, "share_of_its_oxygens_on_Hf": 0.58}}, "Si_O_Si_bridges": 39, "oxygens_on_one_Si": 18, "O_O_bonds": 0}, "structure_from_the_learned_potentials": {"cell_angstrom": [10.5, 10.5, 30.0], "elements": "O Si Si Si O O O Si O O O Si Si O Si O Si Si Si O Si O O Si O O O Si Si O O O O O Si O O Si O O Si O O O O Si O O Si O O O O Si O Si O O O Si Si O O Si O O O O O O O O Hf O O Hf O O O O Hf O O Hf Hf O Hf O O O Hf O Hf O O O O O Hf O Hf O O O Hf O O Hf O O Hf Hf O O Hf O O O O Hf Hf O O O O Hf O Hf O O Hf O O O Hf O O O Hf O Hf O O Hf O O O Zr O Zr O O O O O P Zr Zr O P Zr O O O O O Zr O O", "tags": "1110001111100100011011100101100111000101100000110010101100000111001000012121221112122112221111122121211122121111212222112211112222121122222211211111111111111111111111111", "positions_angstrom": [[4.683, 2.8, 12.242], [4.438, 4.286, 11.692], [6.422, 7.321, 9.373], [1.159, 3.825, 6.214], [6.919, 7.622, 6.23], [6.469, 1.469, 6.452], [10.188, 4.591, 10.316], [9.89, 5.651, 11.554], [9.572, 7.259, 11.307], [8.114, 9.554, 11.072], [4.155, 10.005, 11.663], [8.874, 3.632, 6.54], [10.361, 4.846, 8.715], [1.0, 2.629, 14.671], [3.841, 4.795, 6.018], [1.033, 4.197, 7.801], [7.846, 0.888, 7.129], [8.147, 0.561, 10.316], [4.721, 9.739, 10.121], [4.77, 3.497, 5.619], [7.115, 5.908, 11.827], [6.088, 0.631, 14.029], [3.429, 2.932, 15.521], [8.081, 8.376, 7.114], [1.217, 0.791, 8.451], [8.485, 5.106, 12.201], [1.856, 8.238, 7.632], [3.192, 3.738, 16.931], [0.451, 0.005, 9.644], [8.982, 2.022, 6.833], [10.392, 9.069, 9.084], [5.75, 5.141, 12.147], [5.376, 8.26, 10.166], [3.193, 5.069, 12.37], [2.26, 1.358, 7.348], [3.602, 4.779, 7.617], [3.718, 9.927, 8.842], [6.148, 0.169, 15.55], [2.317, 4.683, 5.426], [7.527, 1.587, 11.418], [2.394, 1.824, 14.864], [7.567, 8.204, 8.673], [1.594, 2.268, 6.2], [10.159, 4.002, 5.588], [4.715, 6.122, 5.697], [6.066, 3.047, 6.502], [2.446, 7.685, 12.115], [5.767, 0.433, 10.17], [0.318, 7.854, 8.107], [0.245, 6.421, 8.881], [9.744, 0.897, 10.206], [8.157, 9.908, 6.573], [0.677, 5.652, 12.546], [4.162, 3.597, 8.56], [9.158, 8.82, 13.47], [2.178, 6.252, 12.768], [7.372, 3.883, 5.978], [3.384, 2.216, 8.161], [7.768, 0.681, 8.714], [3.17, 9.232, 7.465], [5.41, 7.195, 6.706], [4.141, 4.107, 10.091], [7.097, 6.149, 10.223], [8.546, 8.325, 12.04], [5.585, 6.609, 8.221], [2.811, 0.039, 6.572], [1.387, 10.232, 10.931], [9.612, 7.793, 6.987], [8.996, 4.578, 7.862], [4.389, 8.449, 6.774], [5.712, 3.369, 8.074], [2.346, 6.562, 14.442], [4.199, 10.464, 24.145], [4.41, 8.736, 20.835], [5.672, 10.466, 22.76], [3.202, 10.385, 20.445], [2.907, 8.722, 24.518], [8.192, 6.964, 22.566], [7.001, 10.281, 18.879], [4.416, 7.282, 18.728], [0.472, 1.541, 19.481], [8.195, 3.465, 22.567], [7.566, 9.84, 15.854], [4.2, 3.465, 24.148], [6.784, 5.218, 23.052], [1.895, 1.502, 20.935], [10.311, 3.296, 16.043], [5.667, 6.966, 22.758], [0.1, 1.714, 24.568], [0.1, 8.716, 24.571], [7.94, 3.426, 20.38], [1.326, 3.425, 19.482], [8.238, 6.72, 20.467], [6.854, 1.672, 20.954], [1.664, 5.476, 20.876], [2.946, 10.466, 22.56], [5.347, 8.714, 24.574], [1.778, 8.719, 20.765], [9.451, 3.465, 24.149], [6.91, 6.954, 18.97], [1.533, 5.219, 23.046], [10.378, 1.958, 17.638], [9.343, 4.904, 20.116], [8.885, 1.92, 15.655], [1.537, 1.717, 23.045], [0.416, 6.968, 22.756], [4.471, 10.26, 18.659], [6.787, 1.715, 23.054], [4.095, 5.115, 20.063], [9.489, 1.948, 20.729], [3.262, 9.921, 17.003], [5.472, 5.428, 18.461], [5.671, 3.466, 22.761], [6.99, 5.198, 20.994], [1.536, 8.718, 23.044], [0.42, 10.467, 22.755], [0.098, 5.216, 24.571], [5.345, 5.216, 24.574], [9.796, 7.329, 19.39], [3.176, 3.324, 20.332], [9.449, 6.966, 24.148], [8.198, 10.459, 22.568], [9.588, 5.092, 17.452], [7.952, 2.009, 18.734], [1.723, 6.979, 18.755], [8.203, 0.214, 20.492], [2.944, 3.468, 22.564], [9.454, 10.463, 24.147], [8.158, 5.218, 24.522], [8.16, 1.718, 24.523], [0.522, 8.714, 18.712], [2.904, 5.221, 24.517], [6.14, 3.61, 19.211], [8.208, 6.89, 16.141], [6.785, 8.716, 23.051], [2.94, 6.975, 22.562], [0.419, 3.468, 22.756], [2.908, 1.718, 24.517], [4.196, 6.967, 24.146], [5.348, 1.715, 24.574], [3.053, 6.983, 20.357], [4.19, 5.009, 17.04], [8.158, 8.715, 24.524], [5.764, 1.678, 18.768], [7.067, 4.957, 17.116], [2.758, 0.938, 13.574], [3.703, 2.785, 18.232], [5.719, 1.16, 12.124], [6.259, 1.303, 16.761], [2.344, 9.713, 12.508], [4.346, 1.647, 20.399], [9.923, 10.185, 19.614], [1.6, 4.198, 17.06], [1.497, 8.961, 14.316], [7.318, 8.713, 20.896], [8.37, 5.391, 16.488], [5.791, 8.654, 19.37], [8.563, 0.83, 17.151], [2.421, 8.161, 16.472], [1.646, 7.726, 15.198], [0.572, 5.292, 19.022], [7.229, 7.412, 12.468], [2.268, 0.769, 16.118], [8.84, 4.59, 15.274], [4.876, 9.737, 15.915], [1.906, 10.353, 18.732], [9.111, 8.506, 15.418], [0.276, 7.24, 15.654], [9.937, 9.487, 17.052]]}, "structure_after_r2SCAN": {"cell_angstrom": [10.5, 10.5, 30.0], "elements": "O Si Si Si O O O Si O O O Si Si O Si O Si Si Si O Si O O Si O O O Si Si O O O O O Si O O Si O O Si O O O O Si O O Si O O O O Si O Si O O O Si Si O O Si O O O O O O O O Hf O O Hf O O O O Hf O O Hf Hf O Hf O O O Hf O Hf O O O O O Hf O Hf O O O Hf O O Hf O O Hf Hf O O Hf O O O O Hf Hf O O O O Hf O Hf O O Hf O O O Hf O O O Hf O Hf O O Hf O O O Zr O Zr O O O O O P Zr Zr O P Zr O O O O O Zr O O", "tags": "1110001111100100011011100101100111000101100000110010101100000111001000012121221112122112221111122121211122121111212222112211112222121122222211211111111111111111111111111", "positions_angstrom": [[4.72, 2.736, 12.244], [4.425, 4.211, 11.706], [6.42, 7.328, 9.365], [1.159, 3.825, 6.214], [6.919, 7.622, 6.23], [6.469, 1.469, 6.452], [10.144, 4.536, 10.289], [9.832, 5.547, 11.544], [9.571, 7.172, 11.318], [8.101, 9.473, 10.988], [4.112, 9.891, 11.64], [8.874, 3.632, 6.54], [10.361, 4.846, 8.715], [0.45, 2.26, 14.329], [3.841, 4.795, 6.018], [1.033, 4.197, 7.801], [7.846, 0.888, 7.129], [8.201, 0.517, 10.297], [4.694, 9.712, 10.11], [4.77, 3.497, 5.619], [7.072, 5.877, 11.858], [5.732, 0.208, 13.837], [2.902, 2.664, 15.235], [8.081, 8.376, 7.114], [1.217, 0.791, 8.451], [8.419, 5.028, 12.189], [1.856, 8.238, 7.632], [2.616, 3.285, 16.714], [0.484, -0.023, 9.637], [8.982, 2.022, 6.833], [10.392, 9.069, 9.084], [5.681, 5.155, 12.168], [5.384, 8.255, 10.17], [3.136, 4.858, 12.43], [2.26, 1.358, 7.348], [3.602, 4.779, 7.617], [3.718, 9.927, 8.842], [5.557, -0.391, 15.291], [2.317, 4.683, 5.426], [7.561, 1.488, 11.43], [1.875, 1.558, 14.631], [7.567, 8.204, 8.673], [1.594, 2.268, 6.2], [10.159, 4.002, 5.588], [4.715, 6.122, 5.697], [6.066, 3.047, 6.502], [2.365, 7.429, 12.142], [5.687, 0.45, 10.133], [0.318, 7.854, 8.107], [0.245, 6.421, 8.881], [9.788, 0.862, 10.232], [8.157, 9.908, 6.573], [0.595, 5.435, 12.541], [4.162, 3.597, 8.56], [9.141, 8.853, 13.392], [2.088, 6.002, 12.802], [7.372, 3.883, 5.978], [3.384, 2.216, 8.161], [7.768, 0.681, 8.714], [3.17, 9.232, 7.465], [5.41, 7.195, 6.706], [4.141, 4.088, 10.102], [7.082, 6.196, 10.276], [8.569, 8.293, 11.985], [5.585, 6.609, 8.221], [2.811, 0.039, 6.572], [1.423, 10.07, 10.879], [9.612, 7.793, 6.987], [8.996, 4.578, 7.862], [4.389, 8.449, 6.774], [5.712, 3.369, 8.074], [2.145, 6.283, 14.483], [3.598, 9.769, 23.824], [3.813, 8.114, 20.533], [5.07, 9.77, 22.439], [2.603, 9.741, 20.112], [2.305, 8.026, 24.196], [7.59, 6.268, 22.244], [6.399, 9.61, 18.575], [3.851, 6.585, 18.519], [-0.127, 0.853, 19.16], [7.594, 2.769, 22.246], [6.889, 9.167, 15.611], [3.598, 2.77, 23.826], [6.182, 4.522, 22.73], [1.282, 0.82, 20.638], [9.655, 2.624, 15.716], [5.065, 6.27, 22.437], [-0.501, 1.019, 24.247], [-0.502, 8.021, 24.249], [7.378, 2.733, 20.075], [0.703, 2.727, 19.191], [7.672, 6.052, 20.125], [6.253, 0.968, 20.635], [1.118, 4.712, 20.58], [2.345, 9.77, 22.238], [4.746, 8.018, 24.252], [1.17, 8.048, 20.378], [8.85, 2.769, 23.827], [6.355, 6.327, 18.648], [0.932, 4.524, 22.725], [9.737, 1.362, 17.357], [8.736, 4.212, 19.728], [8.354, 1.159, 15.313], [0.935, 1.021, 22.723], [-0.186, 6.273, 22.434], [3.839, 9.616, 18.288], [6.185, 1.02, 22.732], [3.56, 4.434, 19.848], [8.897, 1.231, 20.447], [2.569, 9.552, 16.619], [4.954, 4.771, 18.239], [5.07, 2.77, 22.44], [6.41, 4.535, 20.659], [0.934, 8.022, 22.722], [-0.181, 9.771, 22.433], [-0.503, 4.521, 24.249], [4.743, 4.521, 24.252], [9.24, 6.657, 19.048], [2.54, 2.687, 20.03], [8.848, 6.27, 23.826], [7.596, 9.764, 22.246], [9.016, 4.435, 17.035], [7.388, 1.306, 18.463], [1.16, 6.209, 18.498], [7.634, -0.483, 20.172], [2.343, 2.772, 22.242], [8.853, 9.767, 23.826], [7.556, 4.522, 24.2], [7.559, 1.022, 24.201], [0.03, 8.01, 18.394], [2.303, 4.526, 24.196], [5.609, 2.927, 18.895], [7.723, 6.211, 15.685], [6.183, 8.02, 22.73], [2.338, 6.279, 22.24], [-0.183, 2.772, 22.434], [2.306, 1.023, 24.195], [3.595, 6.272, 23.825], [4.746, 1.02, 24.252], [2.48, 6.259, 20.062], [3.605, 4.544, 16.858], [7.556, 8.019, 24.202], [5.197, 1.005, 18.517], [6.475, 4.381, 16.799], [2.444, 0.696, 13.425], [3.108, 2.262, 17.957], [5.727, 1.084, 12.058], [5.693, 0.696, 16.521], [2.33, 9.454, 12.448], [3.727, 0.99, 20.083], [9.317, 9.49, 19.234], [1.006, 3.667, 16.844], [1.55, 8.737, 14.42], [6.72, 8.024, 20.582], [7.766, 4.737, 16.105], [5.18, 8.0, 19.065], [7.985, 0.144, 16.874], [1.557, 7.739, 16.582], [1.234, 7.39, 15.077], [-0.015, 4.573, 18.645], [7.29, 7.355, 12.588], [1.663, 0.582, 15.942], [8.134, 3.831, 14.932], [4.171, 9.302, 15.497], [1.285, 9.791, 18.414], [8.499, 7.971, 15.059], [-0.19, 6.894, 15.033], [9.298, 8.821, 16.719]]}, "run_times": ["melt and quench of 2 cells with the learned potential PET-MAD, 64 runs (169 atoms): 2,249 to 5,240 s each on 4 vCPUs (AMD EPYC, Intel Xeon).", "r²SCAN relaxation, 126 runs (169 atoms): 118 to 813 s each on 16 vCPUs (AMD EPYC, Intel Xeon).", "HSE06 single point, 3 runs (169 atoms): 500 to 731 s each on 16 vCPUs (AMD EPYC)."]}